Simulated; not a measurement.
{"formula": "Ba4OF6", "space_group": "P6_3mc", "property": "lattice thermal conductivity", "of": {"temperature_K": 300}, "method": {"name": "the phonons' Boltzmann equation with three-phonon, four-phonon and isotope scattering, and wave-like tunnelling between branches, on forces from r²SCAN", "program": "The DFT code, phono3py 4.13 and FourPhonon 1.3, with our own scripts for the force constants", "known_error": "In our tests near 300 K, some in PBEsol, crystals that were too anharmonic for this method or had imaginary modes came out at 0.3 to 4 times the measured value."}, "notes": ["The crystal is taken as perfectly ordered, and any mixing of its elements on one kind of site, as in a solid solution, would usually lower the conductivity, and greatly if their masses differ widely.", "An element's sites are numbered in the order in which the structure lists them.", "Wavevectors q are in the reciprocal axes of the conventional cell.", "The remaining notes are on the crystal's structure and ground state.", "The gap of a halide in r²SCAN is typically 25 to 35% too narrow, by our tests."], "caution": "Some of these results are doubtful; see the notes after them.", "structure": {"cell": {"a": 8.822, "c": 6.568}, "sites": [["Ba", "2b", "1/3", "2/3", 0], ["Ba", "6c", 0.1836, 0.8164, 0.4858], ["O", "2b", "1/3", "2/3", 0.3734], ["F", "6c", 0.1502, 0.8498, 0.079], ["F", "6c", 0.4677, 0.5323, 0.7436]], "relaxed_in": "r²SCAN", "starting_structure": "a calculated one from the Alexandria database"}, "values": {"conductivity_W_per_m_K": null}, "ground_state": {"method": "r²SCAN", "program": "dft", "energy_above_hull_meV_per_atom": 55, "magnetic_order": "none"}, "notes_on_the_results": {"notes": ["The conductivity isn't settled, since at 300 K the calculated widths of its phonons are on average 10.1% of their frequencies, and we trust this perturbation theory only up to 8%. The fitted force constants give no imaginary phonon.", "The solution itself came to 0.74 W/(m K), as a mean over directions. That and the figures below may be far off, and count as no values. In our tests, crystals that were too anharmonic mostly came out at 0.4 to 0.9 times their measured conductivities, but CuI at 4 times. The force constants were fitted to the forces in 64 randomly displaced supercells, with Born charges found by perturbation theory with r²SCAN.", "By direction, the solution came to 0.69 W/(m K) in the plane of a and b, and 0.83 along c.", "The heat capacity is 1.92 MJ/(m³ K). In displacements as large as classical thermal motion's, the cubic forces are 22% of the harmonic ones. The strongest bonds set that figure, which says little of a loosely held atom. Over all the modes, most of which carry little heat, the phonons' widths are on average 10.1% of their frequencies. Four-phonon collisions make 22% of the scattering of those that carry the heat.", "Half of the heat is carried by phonons below 27 cm⁻¹, and nine tenths below 216, in a spectrum that reaches 462 and whose widest gap runs from 324 to 366. Half is carried by free paths of over 5.3 nm, in modes that hold 0.93% of the heat capacity. Half is carried by phonons that are faster than 1.5 km/s, and half by those that live longer than 3.3 ps. These medians follow whichever modes still carry the heat, so more scattering can raise them.", "By frequency, in steps of 50 cm⁻¹ from zero, the shares of the heat are 67, 17, 4, 2, 1, 1, 1 and 3%, with 4% above 400. By branch, counted from the lowest at each wavevector, the first 6 carry 13, 22, 26, 3, 2 and 3%, and the other 60 together 31%.", "These are the 8 modes with the largest shares of the heat on this mesh of 441 wavevectors, each with its number of equivalent wavevectors, its frequency, speed and lifetime, and their joint share: branch 3 at q = (1/7, 0, 0), ×6, 22 cm⁻¹, 3.4 km/s, 12 ps, 8.2%; branch 3 at q = (1/7, 0, 1/9), ×12, 27 cm⁻¹, 3.0 km/s, 7.8 ps, 7.0%; branch 2 at q = (1/7, 0, 0), ×6, 10 cm⁻¹, 1.6 km/s, 46 ps, 6.6%; branch 2 at q = (1/7, 0, 1/9), ×12, 13 cm⁻¹, 1.6 km/s, 21 ps, 5.0%; branch 3 at q = (0, 0, 1/9), ×2, 17 cm⁻¹, 3.0 km/s, 23 ps, 4.0%; branch 1 at q = (1/7, 0, 1/9), ×12, 11 cm⁻¹, 1.4 km/s, 12 ps, 2.1%; branch 1 at q = (1/7, 1/7, 1/9), ×12, 17 cm⁻¹, 1.6 km/s, 8.0 ps, 1.8%; branch 1 at q = (0, 0, 1/9), ×2, 9 cm⁻¹, 1.5 km/s, 31 ps, 1.3%. The modes nearest Γ also stand for the longer waves that the mesh misses, so their shares, and those of the lowest frequencies, depend on the mesh. The four-phonon rates are sampled at random, so the lifetime and share of a mode that is scattered mostly that way can be far off.", "It would be 19% higher without four-phonon scattering, the same with one isotope of each element, and the same by relaxation times. Tunnelling between modes gives 46% of it, or 0.34 W/(m K), which is left out of the shares of the heat above. Our own correction for the longest sound waves, which phono3py's mesh samples poorly, gives 8% of the conductivity. In grains of 100 nm, whose walls scatter every phonon, it is 0.68 W/(m K), or 92% as much. That includes 0.34 W/(m K) of tunnelling, which was calculated again with the walls' scattering added to the modes' widths. Of the heat in those grains, tunnelling aside, half is carried below 32 cm⁻¹ and nine tenths below 264, and the lowest three branches carry 55%. With tunnelling, the conductivity within such a grain is 0.63 W/(m K) along a, 0.63 along b and 0.77 along c. Tunnelling isn't calculated again for the mean values without four-phonon scattering and with one isotope of each element, but is held at 0.34 W/(m K).", "By the fitted force constants, the lowest optical mode at Γ is 39 cm⁻¹, moving the atoms mostly perpendicular to c, with 91% of its kinetic energy on Ba (91% on Ba2); and the lowest mode of the waves that double the cell, at L, is 20 cm⁻¹, with 77% of its kinetic energy on Ba (65% on Ba2 and 12% on Ba1) and 23% on F (12% on F1 and 12% on F2). Under 40 cm⁻¹ the fit can be off by tens of cm⁻¹, and can hide a weak instability. A mode can be low because its atoms are heavy, so these shares needn't show which atom is held most loosely.", "At 300 K its phonons are strongly damped. Heat then also shifts their frequencies, which is left out, and can change the value by a third or more.", "A separate calculation of its harmonic spectrum, by frozen waves, found no imaginary mode at its own wavevectors.", "The remaining notes are on the crystal's structure and ground state.", "Another structure of this formula, one from the Materials Project in space group P4_2/nmc, lies 30 meV per atom below the crystal."]}, "run_times": {"this_property": ["Drawing of randomly displaced supercells: 3 s on 4 vCPUs (AMD EPYC).", "r²SCAN single point, 68 runs: from 5 s (66 atoms, 4 k-points) to 41 s (110 atoms, 4 k-points) on 16 vCPUs, summing to 18 min.", "r²SCAN DFPT permittivity and Born charges with their ground state (22 atoms, 36 k-points, further k-points of its own for the field's response): 23 s on 16 vCPUs (Intel Xeon).", "phono3py and FourPhonon, phonon Boltzmann transport with three-phonon scattering and randomly sampled four-phonon processes, after a fit of force constants to given forces (22 atoms, 441 three-phonon q-points): 3.4 min on 16 vCPUs (AMD EPYC).", "Together these used 5.9 vCPU-hours."]}}